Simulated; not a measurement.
{"formula": "Rb2PdBr2Cl2", "space_group": "Cmmm", "property": "relaxed structure and formation energy", "method": {"name": "r²SCAN+rVV10", "program": "dft"}, "notes": ["A learned potential took the relaxation's first steps, and DFT finished it. No distortion of lower symmetry was looked for, except any that an order of spins or orbitals brings, so the crystal may be unstable against one.", "The hull is built from a list of measured and predicted phases of these elements, in the same method. Most of those were relaxed by a learned potential and then loosely by DFT, which in a few left the potential's cell as it was.", "In our tests the cohesive energies of 22 transition metals missed by 0.4 eV per atom on average, and a compound carries its elements' errors in proportion.", "The formation energy is relative to bcc Rb, fcc Pd (ferromagnetic in r²SCAN+rVV10, unlike the real metal; the moments lower that metal by about 10 meV per Pd atom), solid Br₂ and Cl₂ molecules.", "Our list of phases has no other structure of this formula, so none was compared.", "In our tests on compounds of Rh, Ir, Pd, Pt or Au with oxygen or a halogen, the gap in r²SCAN+rVV10 was typically 30 to 50% narrower than HSE06's, which may itself be too wide."], "structure": {"cell": {"a": 9.804, "b": 10.857, "c": 4.365}, "sites": [["Rb", "4e", 0.25, 0.25, 0], ["Pd", "2c", 0.5, 0, 0.5], ["Br", "4h", 0.249, 0, 0.5], ["Cl", "4j", 0, 0.2865, 0.5]], "relaxed_in": "r²SCAN+rVV10", "before_relaxation": {"source": "a calculated one, made by putting other elements into a structure from the Materials Project or the Crystallography Open Database and relaxing it with the learned potential PET-OMat", "space_group": "Cmmm", "cell": {"a": 10.199, "b": 11.046, "c": 4.581}, "sites": [["Rb", "4e", 0.25, 0.25, 0], ["Pd", "2c", 0.5, 0, 0.5], ["Br", "4h", 0.2574, 0, 0.5], ["Cl", "4j", 0, 0.289, 0.5]]}}, "values": {"formation_energy_eV_per_atom": -1.502, "energy_above_hull_meV_per_atom": 0, "cohesive_energy_eV_per_atom": 3.17, "band_gap_eV": 1.54, "gap_is_direct": true, "least_direct_gap_eV": 1.54, "density_g_per_cm3": 3.63, "volume_Å3_per_atom": 33.19, "magnetic_order": "none", "dimensions_of_bonding": 3, "is_polar": false, "nearest_neighbours_Å": {"Pd–Cl": 2.32, "Pd–Br": 2.46, "Rb–Cl": 3.31}, "neighbours": {"Rb": "4 Cl at 3.31 Å and 4 Br at 3.48 Å [distorted RbCl₄Br₄ cube]", "Pd": "2 Cl at 2.32 Å and 2 Br at 2.46 Å [PdCl₂Br₂ square]", "Br": "1 Pd at 2.46 Å and 4 Rb at 3.48 Å", "Cl": "1 Pd at 2.32 Å and 4 Rb at 3.31 Å"}, "lowest_mixture_of_other_formulas": [{"formula": "Rb6Pd3Br4Cl8", "space_group": "Amm2", "share_of_atoms": 0.75, "formation_energy_eV_per_atom": -1.556, "structure_is_by_analogy": true}, {"formula": "Rb2PdBr4", "space_group": "P4/mmm", "share_of_atoms": 0.25, "formation_energy_eV_per_atom": -1.334, "structure_is_by_analogy": true}], "energy_above_that_mixture_meV_per_atom": -2}, "notes_on_the_results": {"notes": ["The relaxed crystal is itself among the listed phases, one from OQMD.", "No moments survive from a start with parallel spins.", "The band gap is direct, at the zone-boundary point k = (0, 1, 0). Here k is in the reciprocal axes of the conventional cell."], "on_the_method": {"known_error": "On compounds with a large volume per atom in our tests, it missed measured formation enthalpies by 0.06 eV per atom and volumes by 1.7% on average. Its competing phases and elements may have used any of our builds. Put on one zero, their energies agreed within 0.13 meV per atom in nine of ten, but about one magnetic run in fifty ended in another state."}}, "run_times": {"relaxation_and_ground_state": ["The learned potential PET-MAD, first guess at the structure, which DFT may not use (7 atoms): 13 s on 4 vCPUs (AMD EPYC).", "r²SCAN+rVV10 single point, 2 runs (7 atoms): 8 s (45 k-points, spin-polarised) and 11 s (168 k-points) on 4 vCPUs (AMD EPYC).", "r²SCAN+rVV10 relaxation (7 atoms, 45 k-points, 5 steps): 9 s on 4 vCPUs (AMD EPYC).", "r²SCAN+rVV10 single point with band energies, 2 runs (7 atoms, 48 k-points): 7 s (bands at 4 k-points) and 10 s (bands at 68 k-points) on 4 vCPUs (AMD EPYC).", "Together these used 3.9 vCPU-minutes."]}}